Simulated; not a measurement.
{"property": "adsorption energy", "adsorbate": "HfCp2Cl2", "adsorbate_name": "dichlorobis(cyclopentadienyl)hafnium", "adsorbate_formula": "C10H10Cl2Hf", "surface": "α-cristobalite SiO₂(101) with 4.9 single silanols per nm²", "series": ["Adsorption of compounds of Hf on α-cristobalite SiO₂(101) with 4.9 single silanols per nm², changing the ligands", "Adsorption of the compounds MCp2Cl2 on α-cristobalite SiO₂(101) with 4.9 single silanols per nm², changing the central atom M", "Adsorption of HfCp2Cl2 on hydroxylated crystalline oxides, changing the oxide", "Adsorption of HfCp2Cl2 on the metals, nitrides and oxides that meet in selective deposition, changing the surface"], "definition": "The energy of the slab with one adsorbate, less those of the relaxed clean slab and the free adsorbate, so that a negative one means binding. It has no zero-point, thermal or spin–orbit term.", "method": "Plane-wave PAW DFT, with a dipole correction and Gaussian smearing of 0.01 eV, extrapolated to none. r²SCAN+rVV10 relaxed the slabs at a cutoff of 570 eV with the Γ point. rev-vdW-DF2, RPBE-D3, HSE06-D3 and ωB97M-V are self-consistent single points on those structures, at 510 eV (570 for ωB97M-V). D3 is the dftd3 library's, with zero damping for RPBE and Becke–Johnson damping for HSE06. The free adsorbate is in a box, at Γ, relaxed from a conformer that the learned potential OrbMol chose. The DFT code's cutoffs are the middle of a smooth edge, and its single points have its search for lower electronic states. The slab's runs have no spin, and that with the adsorbate was tested for a magnetic state.", "slab": "The slab was cut from the bulk crystal, with two sheets of tetrahedra. Its lowest layers are held at the bulk's places, and their cut bonds are capped with H. Its top was annealed with the learned potential PET-MAD-S 1.6, and r²SCAN+rVV10 then chose among several forms. Its cell has 64 O, 32 Si and 16 H, and one adsorbate on one side, which is 0.61 per nm².", "search": "The learned potential PET-MAD with D3 and another learned potential proposed poses from 240 starts and 48 further moves. DFT took a few steps in 14 trials, and went on to relax 4. The search was for the whole molecule, and didn't look for its reactions, whose products may lie much lower. A further search with PET-MAD, from 80 more starts, let the molecule's ligands slip on its metal, and DFT's trials include its best whole poses. Starts were put in contact, so a barrier may lie between the gas and a structure here.", "known_errors": "Against 14 measured energies of small molecules on hydroxylated silica, r²SCAN+rVV10 failed our check. It missed them by 0.51 eV on average (95% of their mean), mostly binding too strongly, and changes between like cases by 0.30 eV (326%). The other methods' errors in the energies were 83% in rev-vdW-DF2, 78% in RPBE-D3, 101% in HSE06-D3 and 93% in ωB97M-V. All but one of those cases set a powder against the best site of a small patch of glass, which has deep hollows and strained Si. They leave out additions across a Si–O bond, by a rule made after the first results. On quartz, the one crystal, r²SCAN+rVV10's error was 5%. None of those adsorbates had Cl or Hf. In 76 adsorptions of molecules on silicon and, less often, its oxide and nitride, mostly weak ones, the mean differences from our values corrected to CCSD(T) were 8% (0.05 eV) for r²SCAN+rVV10, 10% for rev-vdW-DF2, 12% for ωB97M-V, 15% for RPBE-D3 and 17% for HSE06-D3. In 70 random cases, two searches that were at least as thorough as this one differed by over 0.05 eV in five (by up to 1.2 eV, or about 50%), and in a sixth only one of them found a minimum with the molecule whole. So a lower structure is missed in a few per cent or more. In 25 cases, 1.3 to 2 times the area moved the energy by 0.02 eV on average (1%), and 0.19 at most. In 27 cases on nine crystalline faces, a slab half as thick again moved it by 0.01 eV on average (1%) and 0.08 at most, but on rutile TiO₂(110) the thickness moved it by up to 0.3 eV (12%).", "adsorption_energy_eV": {"r²SCAN+rVV10": -0.91, "rev-vdW-DF2": -0.79, "RPBE-D3": -0.78, "HSE06-D3": -0.99, "ωB97M-V": -0.97}, "agreement": "The 5 functionals agree on the sign. They span 0.21 eV, or 23% of r²SCAN+rVV10's value.", "log10_of_the_desorption_rate_per_s": {"about": "Only an estimate, which takes the binding energy for the barrier. Its prefactor of 1e16 per second is assumed, and could be off by two or three powers of ten. Each 0.1 eV of error in the energy is about another, and r²SCAN+rVV10 mostly binds too strongly, so the true rate is probably higher, and may lie outside the range. A reaction may come first.", "150 °C": {"r²SCAN+rVV10": 5, "range_over_the_functionals": [4, 7]}, "300 °C": {"r²SCAN+rVV10": 8, "range_over_the_functionals": [7, 9]}}, "in_r²SCAN+rVV10": {"geometry": {"about": "A bond here is a distance within 0.4 Å of the sum of two covalent radii, or 0.3 Å with H.", "binding": "No atom of it is within bonding distance of the surface. It accepts 1 hydrogen bond.", "hydrogen_bonds_ang": [{"surface O–H···Cl": 2.2}], "height_of_its_lowest_C_over_the_outermost_O_ang": 0.77, "its_most_changed_bonds_free_and_adsorbed_ang": {"Hf–C": [[2.526, 2.484], [2.522, 2.492], [2.507, 2.483], [2.519, 2.539]], "Hf–Cl": [[2.395, 2.436], [2.396, 2.387]], "C–C": [[1.408, 1.426], [1.421, 1.411], [1.413, 1.419], [1.42, 1.414]]}, "largest_move_in_the_slab_but_for_H_ang": {"O": 0.28}, "shortest_distance_to_its_periodic_images_ang": 6.79}, "parts_of_the_energy_eV": {"straining_the_slab": 0.17, "straining_the_adsorbate": 0.02, "joining_the_two_in_those_shapes": -1.1}, "rVV10's_term_within_the_whole_eV": -0.45, "bader_charges_e": {"net_on_the_adsorbate's_atoms": 0.06, "at_its_closest_bonds_before_and_after": {"surface H (which had bonds to 1 O)": [0.62, 0.63], "adsorbate Cl (which had bonds to 1 Hf)": [-0.67, -0.67]}}, "dipole_of_the_free_adsorbate_debye": 4.33, "shift_of_the_vacuum_level_on_adsorption_eV": -0.22, "other_relaxed_structures": [{"binding": "No atom of it is within bonding distance of the surface. It accepts 1 hydrogen bond.", "energy_from_the_same_zero_eV": -0.88}], "structure": {"about": "In Å, from the slab's nearest atom, with z along the outward normal.", "cell_ang": [[12.857, 0.0, 0.0], [-2.052, 12.692, 0.0], [0.0, 0.0, 29.0]], "adsorbate": ["Hf 3.19 -0.14 2.44", "C 3.32 0.94 0.18", "C 2.58 1.85 0.98", "C 3.44 2.35 1.98", "C 4.71 1.73 1.83", "C 4.63 0.86 0.69", "H 2.94 0.40 -0.67", "H 1.54 2.09 0.86", "H 3.17 3.04 2.76", "H 5.58 1.91 2.44", "H 5.44 0.26 0.30", "C 3.57 -2.09 3.95", "C 3.69 -2.58 2.64", "C 4.81 -1.97 2.04", "C 5.40 -1.11 3.00", "C 4.63 -1.18 4.18", "H 2.78 -2.33 4.65", "H 3.02 -3.27 2.15", "H 5.15 -2.13 1.03", "H 6.29 -0.51 2.86", "H 4.80 -0.62 5.09", "Cl 2.12 0.81 4.35", "Cl 1.21 -1.14 1.44"], "nearest_atoms_of_the_slab": ["H 0.00 0.00 0.00", "H 5.01 2.95 -0.21", "O 2.22 -1.28 -2.37", "O 3.34 -2.93 -0.64", "H 0.54 -2.87 -0.46", "O 4.80 -1.13 -1.95", "O 1.07 2.10 -1.93", "O 3.55 2.22 -2.80", "H 3.40 -3.90 -0.66", "O 5.89 1.26 -2.42", "Si 3.54 -2.16 -2.05", "O -0.61 0.54 -0.53", "O 5.18 3.45 -1.01", "Si 5.82 -0.29 -2.88", "O -0.29 -3.10 -0.89", "Si 2.09 2.87 -2.93", "Si -0.22 1.12 -1.99", "Si 5.06 2.65 -2.43", "O 7.30 -0.88 -2.65", "Si 1.03 -1.26 -3.47", "O 0.04 -0.04 -3.09", "O 9.06 0.16 -0.94"]}}, "orbital_levels_from_the_vacuum_eV": {"about": "A thin slab's edges differ from a thick crystal's, and may be those of either face. An empty level within 1.2 eV of the vacuum is left out.", "r²SCAN+rVV10": {"clean_slab_over_the_whole_zone": {"highest_filled": -8.31, "lowest_empty": -1.59}, "free_adsorbate": {"highest_filled": -6.08, "lowest_empty": -2.2}, "with_the_adsorbate_on_the_mesh": {"highest_filled": -6.45, "lowest_empty": -2.65, "shares_of_those_on_the_adsorbate": [0.98, 0.99]}}, "HSE06": {"clean_slab_over_the_whole_zone": {"highest_filled": -9.17, "lowest_empty": -1.4}, "free_adsorbate": {"highest_filled": -6.53, "lowest_empty": -1.86}, "with_the_adsorbate_on_the_mesh": {"highest_filled": -6.9, "lowest_empty": -2.29, "shares_of_those_on_the_adsorbate": [0.98, 0.98]}}}, "runs_below": "They are those on the slab with its adsorbate, and any that ran out of memory. The references' had like inputs, and are left out with their warnings. The first steps were stopped after six on purpose, which the DFT code can call a failure.", "run_times": ["relaxations with a learned potential, and not DFT (135 atoms): 59 s on one shared H100.", "search for poses with the learned potential PET-MAD-S 1.6.0 and D3, 2 runs (135 atoms): 1,542 to 1,562 s each on 16 vCPUs (AMD EPYC).", "r²SCAN+rVV10 first steps from several poses in the DFT code, 4 runs (135 atoms): 274 to 1,422 s each on 8 vCPUs (AMD EPYC, Intel Xeon).", "r²SCAN+rVV10 relaxation, 6 runs (135 atoms): 59 to 902 s each on 8 vCPUs (AMD EPYC).", "run in the DFT code that needed more memory, 2 runs: 158 to 197 s each on 8 vCPUs (AMD EPYC).", "r²SCAN+rVV10 single point, 2 runs (135 atoms): 125 to 131 s each on 16 vCPUs (AMD EPYC).", "rev-vdW-DF2 and RPBE single points (135 atoms): 66 s on 8 vCPUs (AMD EPYC).", "HSE06 single point (135 atoms): 13 s on one H200.", "ωB97M-V single point (135 atoms): 33 s on one H200."]}